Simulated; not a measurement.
{"formula": "TiPt5Ga", "space_group": "P4/mmm", "property": "relaxed structure and formation energy", "method": {"name": "r²SCAN", "program": "our DFT code", "known_error": "On alloys and other crystals with few anions or none in our tests, it missed measured formation enthalpies by 0.05 eV per atom and volumes by 1.5% on average. Its competing phases and elements may have used any of our builds. Put on one zero, their energies agreed within 0.13 meV per atom in nine of ten, but about one magnetic run in fifty ended in another state."}, "notes": ["A learned potential took the relaxation's first steps, and DFT finished it. No distortion of lower symmetry was looked for, except any that an order of spins or orbitals brings, so the crystal may be unstable against one.", "The values with spin–orbit coupling rest on a further run, with no atom moved. All the others leave it out. In our tests on six compounds, our DFT code and VASP differed by 0.01 eV per atom on average in the coupling's effect on the formation energy.", "The hull is built from a list of measured and predicted phases of these elements, in the same method. Most of those were relaxed by a learned potential and then loosely by DFT, which in a few left the potential's cell as it was.", "In our tests the cohesive energies of 22 transition metals missed by 0.4 eV per atom on average, and a compound carries its elements' errors in proportion.", "The states at the Fermi level are averaged over about 0.1 eV.", "A label such as Pt1 counts that element's sites, in the structure's order.", "The formation energy is relative to ω-Ti (lower in r²SCAN than its usual form), fcc Pt and α-Ga.", "Our list of phases has no other structure of this formula, so none was compared."], "structure": {"cell": {"a": 3.937, "c": 7.083}, "sites": [["Ti", "1a", 0, 0, 0], ["Pt", "1c", 0.5, 0.5, 0], ["Pt", "4i", 0, 0.5, 0.2721], ["Ga", "1d", 0.5, 0.5, 0.5]], "relaxed_in": "r²SCAN", "before_relaxation": {"source": "a calculated one from the Alexandria database", "space_group": "P4/mmm", "cell": {"a": 3.967, "c": 7.157}, "sites": [["Ti", "1a", 0, 0, 0], ["Pt", "1c", 0.5, 0.5, 0], ["Pt", "4i", 0, 0.5, 0.2706], ["Ga", "1d", 0.5, 0.5, 0.5]]}}, "values": {"formation_energy_eV_per_atom": -0.796, "energy_above_hull_meV_per_atom": 0, "cohesive_energy_eV_per_atom": 5.93, "band_gap_eV": 0.0, "states_at_fermi_level_per_eV_per_atom": 0.34, "unenhanced_sommerfeld_coefficient_mJ_per_K2_per_mol_of_atoms": 0.8, "density_g_per_cm3": 16.53, "volume_Å3_per_atom": 15.69, "magnetic_order": "none", "formation_energy_with_spin_orbit_eV_per_atom": -0.762, "band_gap_with_spin_orbit_eV": 0.0, "states_at_fermi_level_with_spin_orbit_per_eV_per_atom": 0.37, "dimensions_of_bonding": 3, "is_polar": false, "nearest_neighbours_Å": {"Pt–Ga": 2.55, "Pt–Pt": 2.76, "Ti–Pt": 2.76}, "neighbours": {"Ti": "12 Pt (8 at 2.76 and 4 at 2.78 Å) [cuboctahedron]", "Pt1": "8 Pt at 2.76 Å and 4 Ti at 2.78 Å [cuboctahedron]", "Pt2": "2 Ga at 2.55 Å, 2 Ti at 2.76 Å and 7 Pt (2 at 2.76, 4 at 2.78 and 1 at 3.23 Å)", "Ga": "8 Pt at 2.55 Å [cube]"}, "shortest_distances_of_other_pairs_Å": {"Ti–Ti": 3.94, "Ga–Ga": 3.94}, "lowest_mixture_of_other_formulas": [{"formula": "Ti2Pt9Ga", "space_group": "P4/mmm", "share_of_atoms": 0.857, "formation_energy_eV_per_atom": -0.798, "structure_is_from": "Alexandria"}, {"formula": "PtGa", "space_group": "P6_3/mmc", "share_of_atoms": 0.143, "formation_energy_eV_per_atom": -0.708, "structure_is_from": "Alexandria"}], "energy_above_that_mixture_meV_per_atom": -10}, "notes_on_the_results": {"notes": ["The relaxed crystal is itself among the listed phases, one from Alexandria.", "No lower state came from starting with parallel or opposed spins."]}, "run_times": {"relaxation_and_ground_state": ["The learned potential PET-MAD, first guess at the structure, which DFT may not use (7 atoms): 10 s on 4 vCPUs (AMD EPYC).", "Our DFT code, r²SCAN single point, 12 runs: from 6 s (7 atoms, 384 k-points, light settings) to 21 s (14 atoms, 150 k-points, spin-polarised, light settings) on 4 vCPUs, summing to 2.2 min.", "Our DFT code, r²SCAN single point (14 atoms, 192 k-points, spin-polarised, light settings): 13 s on 16 vCPUs (AMD EPYC).", "Our DFT code, r²SCAN relaxation (7 atoms, 384 k-points, 5 steps): 12 s on 4 vCPUs (AMD EPYC).", "Our DFT code, r²SCAN single point with band energies (7 atoms, 392 k-points, bands at 205 k-points): 13 s on 4 vCPUs (Intel Xeon).", "Our DFT code, r²SCAN single point with density of states (7 atoms, 216 k-points, 1,728-point k-mesh for the density of states): 18 s on 4 vCPUs (AMD EPYC).", "Our DFT code, r²SCAN+SOC single point with density of states (7 atoms, 216 k-points, 1,728-point k-mesh for the density of states): 19 s on 16 vCPUs (AMD EPYC).", "Together these used 21 vCPU-minutes."]}}